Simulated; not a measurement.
{"formula": "UIrB3", "space_group": "P6_3/mmc", "property": "magnetic ground state among collinear orders", "method": {"name": "r²SCAN", "program": "dft", "known_error": "On compounds of Ce, Yb and the actinides in our tests, it told rightly whether a magnet has a net moment or is an antiferromagnet in 29 of 41, and gave moments to 30 of 43 that have no magnetic order. Its competing phases and elements may have used any of our builds. Put on one zero, their energies agreed within 0.13 meV per atom in nine of ten, but about one magnetic run in fifty ended in another state."}, "notes": ["The moments are spins alone, and a site's is that within a sphere whose radius is about 0.4 of its atom's shortest bond.", "The values with spin–orbit coupling rest on a further run, with no atom moved and the spins started along c. All the others leave it out. A small change in an actinide's spin doesn't show that the coupling matters little.", "The polarisation is averaged over about 0.1 eV.", "A partly filled 5f shell has several states in r²SCAN, and a calculation can end in one that is up to 0.1 eV per atom above the lowest, with another gap and another ranking of the magnetic orders. In our tests, r²SCAN's volumes for metals with moments on uranium ran from 4% too small to 7% too large.", "The moments on uranium are the spins alone, without the orbital moment, which opposes the spin and is usually as large or larger. The real moments on uranium, and their order, may be quite different, and in many such metals they vanish.", "DFT can miss strong correlation in the 5f bands of uranium, so the real states at the Fermi level may be quite different.", "r²SCAN can give a metal moments that are too large, or that the real one lacks, and can choose the wrong order."], "caution": "Some of these results are doubtful; see the notes after them.", "values": {"magnetic_order": "ferromagnetic", "kind_of_order_is_decided_in_this_method": true, "net_moment_μB_per_formula_unit": 1.54, "magnetisation_T": 0.31, "site_moments_μB": {"U": 1.28, "Ir": 0.06}, "spin_polarisation_at_fermi_level_percent": 76, "with_spin_orbit": {"sizes_of_spin_moments_μB": {"U": 1.11}, "net_spin_moment_μB_per_formula_unit": 1.34}, "without_it_on_the_same_k_points": {"sizes_of_spin_moments_μB": {"U": 1.27}, "net_spin_moment_μB_per_formula_unit": 1.51}, "list_of_orders": [{"order": "parallel spins", "energy_meV_per_magnetic_atom": 0}, {"order": "spins opposed in half of the U–U pairs at 3.91 Å and 2/3 at 5.03 Å", "energy_meV_per_magnetic_atom": 14.6}, {"order": "spins opposed in all of the U–U pairs at 3.91 Å and none at 5.03 Å", "energy_meV_per_magnetic_atom": 16.9}, {"order": "spins opposed in 1/3 of the U–U pairs at 3.91 Å and 2/3 at 5.03 Å", "energy_meV_per_magnetic_atom": 22}]}, "structure": {"cell": {"a": 5.028, "c": 5.241}, "sites": [["U", "2c", "1/3", "2/3", 0.25], ["Ir", "2a", 0, 0, 0], ["B", "6h", 0.782, 0.564, 0.25]], "relaxed_in": "r²SCAN", "starting_structure": "a guess, made by putting other elements into another crystal's structure, and relaxing or resizing it with learned potentials"}, "ground_state": {"method": "r²SCAN", "program": "dft", "energy_above_hull_meV_per_atom": 9}, "notes_on_the_results": {"notes": ["By their coarse meshes of k-points, the list's energies can be several meV off.", "This is the lowest state found from seven collinear starts. The list's distances and energies, per U, are from rougher runs with fewer k-points, on the structure relaxed from parallel spins. With the two compared states relaxed and with the full k-points, the best other state lies 8.8 meV per U higher. The list leaves out further states, from +25 up.", "Spin–orbit coupling takes the ground state's density of states at the Fermi level from 0.54 to 0.69 per eV per atom. So large a change may come from a sharp peak, and is then unreliable."]}}